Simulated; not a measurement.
{"formula": "Ag2HfF6", "space_group": "P-62m", "property": "point defect", "of": {"defect": "S on F's site", "site": ["F", "3g", 0.664, 0, 0.5]}, "method": {"name": "HSE06 supercell at one k-point, with the atoms held where r²SCAN left them after a search in PBEsol, and corrected for its size", "program": "VASP 6.6.1, with our DFT code for the band gap and the permittivities, and pydefect 0.10.1 for the correction"}, "notes": ["The remaining notes are on the crystal's structure and ground state.", "r²SCAN puts Cu's and Ag's filled d levels too high, so such a compound's gap is typically 1 to 2 eV too narrow, and can close.", "With spin–orbit coupling a gap in r²SCAN is usually too narrow, so it needn't be nearer the real one than the gap without."], "caution": "Some of these results are doubtful; see the notes after them.", "structure": {"cell": {"a": 6.143, "c": 3.411}, "sites": [["Ag", "2c", "1/3", "2/3", 0], ["Hf", "1b", 0, 0, 0.5], ["F", "3f", 0.2279, 0, 0], ["F", "3g", 0.664, 0, 0.5]], "relaxed_in": "r²SCAN", "starting_structure": "a calculated one, made by putting other elements into a structure from the Materials Project or the Crystallography Open Database and relaxing it with the learned potential PET-OMat"}, "values": {"stable_charges": null, "transition_levels": null}, "ground_state": {"method": "r²SCAN", "program": "our DFT code", "energy_above_hull_meV_per_atom": 15, "magnetic_order": "none"}, "notes_on_the_results": {"notes": ["Charges from +3 to −1 were calculated, in a supercell of 81 atoms whose images lie 10.2 Å apart. There, at one mean-value k-point, away from Γ, VASP relaxed 17 defect structures with PBEsol, and then, with r²SCAN, the best at each charge that the defect held. A relaxation stops, often at its first step in the second functional, once it is predicted to gain under 4 meV more in the first or 8 meV in the second, and that gain is counted. One that runs out of steps may have up to 50 meV left. The size correction (after Kumagai and Oba) uses a static permittivity of 7.4 to 13.4 by axis. Of two sites it is on the one that is lowest at a charge of −1, by 0.79 eV in PBEsol. Its other charges were started only there, and on another site its levels may differ.", "VASP then ran HSE06 on six of the defect's structures and on the perfect cell, with the atoms held. Those are the states that were stable in r²SCAN or might become so, and the hybrid hasn't tested any other charge. The valence-band top is the perfect cell's highest level, moved by r²SCAN's step from its k-point to the true top, and the gap of 4.6 eV is HSE06's by our DFT code. These values leave out spin–orbit coupling, which narrows the ground state's gap by 0.21 eV.", "Its levels in HSE06 aren't settled, since not every run finished soundly.", "Counting from the valence-band top, the study from r²SCAN's energies, in the same gap, has (+3/+1) at 0.39 eV; (+1/0) at 1.54 eV; (0/−1) at 2.54 eV. Not all of that study's levels are settled.", "These further numbers aren't settled. By HSE06's own states, at +2, +1, 0 and −1, (+1/0) lies 1.29 eV above the valence-band top, and (0/−1) lies 2.17 eV below the conduction-band bottom.", "The remaining notes are on the crystal's structure and ground state.", "The crystal lies 15 meV per atom above another structure of this formula, one built by analogy with a form of K₂HfF₆, in space group C2/c."], "on_the_method": {"known_error": "Only two deep acceptors' levels were checked, which were 0.06 and 0.13 eV deeper than measured."}}, "run_times": {"this_property": ["Our DFT code, r²SCAN single point (9 atoms, 112 k-points): 7 s on 4 vCPUs (Intel Xeon 6975P-C).", "Our DFT code, HSE06 single point with band energies (9 atoms, 54 k-points, bands at 1 k-point): 14 s on 16 vCPUs (AMD EPYC).", "Our DFT code, r²SCAN single point with band energies (9 atoms, 225 k-points, bands at 4 k-points): 7 s on 4 vCPUs (Intel Xeon 6975P-C).", "Our DFT code, r²SCAN DFPT Γ-point phonons, permittivity and Born charges with their ground state (9 atoms, 112 k-points, further k-points of its own for the field's response): 44 s on 4 vCPUs (AMD EPYC).", "pydefect, finite-size charge corrections, 28 runs: 2 to 4 s each on 4 vCPUs, summing to 69 s.", "Its runs, timed or not, include those on the perfect crystal, and the semilocal search for the defect's structures."]}}